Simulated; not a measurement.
{"step": "Al(CH2CHCH2)(C2H5)* → Al(C2H5)* + CH2CHCH2*", "face": "CoAl(110)", "about": "Part of a network of reactions for the thermal atomic layer deposition of CoAl on itself. The slab was cut from the crystal at rev-vdW-DF2's lattice (a = 2.839 Å), and is 6.2 Å thick, with its lowest 50% of atoms held and Al and Co outermost. It's the face that NiAl and RhAl have lowest in rev-vdW-DF2, and its surface energy is 5% above that of CoAl's own lowest, (210), at the middle of the film's range of chemical potentials. In rev-vdW-DF2's tests of this slab with Cl, CO and an adatom, a finer k-mesh than the energies' moved an energy of adsorption by up to 0.02 eV (0.8%), a wider cell (where the site was the same) by 0.006 eV (0.3%), and more held layers by 0.04 eV (1.9%), where the percentages are of those energies' mean size. The clean slab has no moment in rev-vdW-DF2, but r²SCAN+rVV10 has a magnetic state that is 41 meV an atom lower, which isn't used.", "method": "Plane-wave PAW DFT in our DFT code. rev-vdW-DF2 made the structures and vibrations, from starts that learned potentials proposed, and r²SCAN+rVV10, optB88-vdW and RPBE are single points on those structures. optB88-vdW is close kin to rev-vdW-DF2, so their agreement shows little, and RPBE has no dispersion, so it binds large fragments too weakly. A star marks what is adsorbed. Each fragment is alone in its cell on a clean face, where a film that grows is crowded and rough. Energies are electronic, with no zero-point energy unless they say so. The slab is Al32Co32, with its lowest 32 atoms held, in a cell of 0.91 nm² by 25 Å, with a dipole correction. Its k-mesh is 2×2 shifted for structures and 3×3 shifted for energies, which are extrapolated from a Gaussian smearing of 0.2 eV. Each energy had a search for lower electronic states. rev-vdW-DF2's also tested for a magnet, and the other methods have spin only where it found one. Wavenumbers are with the slab held still, so by the reduced mass the stretch of a bond to one of its atoms is too low, by up to about half where that atom is much the lighter. Reactants and products are each at their lowest found, and apart, from runs that aren't among those timed here. Atoms count as bonded within 1.22 times the sum of their covalent radii plus 0.1 Å, and hollows of different stacking aren't told apart.", "search": "The learned potential PET-MAD began 32 scans, and refined the lowest, which it also tried at 24 other places. Another learned potential climbed from 32 copies of the lowest tops. DFT tried 3 of the lowest paths, and a lower one may exist. Moves between sites and conformers are taken to be faster than the step. One calculator jumped between all these structures, which is the likely cause of any warning on its trajectory's energy.", "known_errors": ["Against 15 barriers of small molecules on Ru, Rh, Ir and NiAl, derived from measurements (three are those of functionals that match molecular beams, one of them RPBE), the mean absolute error was 0.41 eV (46% of the mean size) in rev-vdW-DF2, 0.50 (55%) in r²SCAN+rVV10, 0.35 (39%) in optB88-vdW and 0.16 (18%) in RPBE. On average rev-vdW-DF2 put the 7 from the gas 0.56 eV (77%) too low, the 5 splittings on the surface 0.29 eV (31%) too low and the 3 recombinations 0.28 eV (22%) too high. In rev-vdW-DF2, 29 differences between them of over 0.2 eV (0.87 on average) were 58% off, and 86% had the right sign. So rev-vdW-DF2 missed our pass mark (0.2 eV and 25%, with differences under 50% off and 85% right in sign). RPBE met it. Trends between faces are barely tested. No measured case had a halogen, a precursor or a large ligand, or was on Mo or a silicide.", "In all 26 whole reactions that were checked against tabulated enthalpies (of metal halides, carbonyls and RuO₄), all four methods put the way from the gaseous precursor to the film too far uphill, by a mean 1.6 to 1.9 eV a molecule (47% to 57% of the mean size). Their spread doesn't show this error, and how it's shared among the steps is unknown.", "A random 162 steps were searched again on PET-MAD alone, about three times as hard and from another seed. In rev-vdW-DF2 its top was over 0.1 eV lower (about 14% of a typical barrier) in 24, and that much higher in 11. Only 10 of the lower ones were converged saddles that lead to the products, and those were at most 0.5 eV lower.", "As a test of the program alone, VASP made r²SCAN+rVV10 single points on the same structures for 1099 steps of smaller fragments without spin. Its barriers differed from our DFT code's by a mean 0.004 eV (0.6% of their mean size), and by at most 0.03."], "outcome": "The top is a saddle that was converged on DFT's forces, with a negative curvature along its mode. DFT relaxations from its two sides gave the structures before and after it. Those could stop at 0.05 eV/Å, so either may be a shelf and no true minimum.", "top_above_the_reactants_eV": {"rev-vdW-DF2": 0.18, "r²SCAN+rVV10": 0.17, "optB88-vdW": 0.22, "RPBE": 0.26, "range": "0.09 eV, 43% of their mean size (0.05 eV without RPBE)"}, "reaction_energy_eV": {"rev-vdW-DF2": -0.24, "r²SCAN+rVV10": -0.22, "optB88-vdW": -0.24, "RPBE": -0.33, "range": "0.11 eV, 43% of their mean size (0.02 eV without RPBE)", "signs": "agree"}, "rates": {"about": "By transition-state theory, at kT/h over the highest in free energy of the top and the two sides, with no tunnelling, diffusion or count of equivalent paths. Where two fragments meet, a constant is per site, and is to be multiplied by both coverages. The adsorbate's atoms vibrate harmonically on a rigid slab, with imaginary modes and those under 50 cm⁻¹ raised to that, which understates the entropy of what is loosely bound.", "°C": [200, 300, 400], "forward": {"rev-vdW-DF2_zero_point_change_to_the_top_eV": -0.05, "rev-vdW-DF2_prefactor_over_the_top_at_300_°C_per_s": "4.4e+12", "log10_rate_constant_per_s": {"rev-vdW-DF2": [11.3, 11.6, 11.8], "r²SCAN+rVV10": [11.4, 11.6, 11.8], "optB88-vdW": [10.9, 11.2, 11.5], "RPBE": [10.4, 10.8, 11.1], "range": [1.0, 0.8, 0.7], "range_without_RPBE": [0.5, 0.4, 0.3]}}, "backward": {"rev-vdW-DF2_zero_point_change_to_the_top_eV": -0.04, "rev-vdW-DF2_prefactor_over_the_top_at_300_°C_per_s": "1.2e+12", "log10_rate_constant_per_s": {"rev-vdW-DF2": [8.0, 8.7, 9.2], "r²SCAN+rVV10": [8.3, 9.0, 9.5], "optB88-vdW": [7.6, 8.4, 8.9], "RPBE": [6.2, 7.2, 7.9], "range": [2.1, 1.8, 1.6], "range_without_RPBE": [0.7, 0.6, 0.6]}}}, "in_rev-vdW-DF2": {"apart": {"Al(CH2CHCH2)(C2H5)*": "Al to 2 Al and 2 Co; C to 1 Co (×3)", "Al(C2H5)*": "Al to 2 Al and 2 Co", "CH2CHCH2*": "C to 1 Co (×3)"}, "along_the_path": {"before": {"eV_against_the_top_on_the_structures_mesh": -0.18, "parting_Al1–C9_Å": 2.45, "bonded": "Al to 2 Al and 2 Co; C to 1 Co (×3)"}, "top": {"eV_against_the_top_on_the_structures_mesh": 0.0, "parting_Al1–C9_Å": 3.28, "bonded": "Al to 2 Al and 2 Co; C to 1 Al and 1 Co (×2); C to 1 Co"}, "after": {"eV_against_the_top_on_the_structures_mesh": -0.4, "parting_Al1–C9_Å": 4.27, "bonded": "Al to 2 Al and 2 Co; C to 1 Co (×3)"}}, "at_the_top": {"bonds_to_the_slab_Å": {"Al1–Co(s)": [2.23, 2.57], "Al1–Al(s)": [2.8, 2.82], "C9–Co(s)": [2.31], "C9–Al(s)": [2.49], "C12–Co(s)": [1.96], "C14–Co(s)": [2.12], "C14–Al(s)": [2.35]}, "own_bonds_Å": {"Al1–C2": 1.98, "C2–C5": 1.54, "C9–C12": 1.47, "C12–C14": 1.46}, "bader_charge_e": 0.05, "bader_charges_e": {"Al1": 1.54, "C2": -0.68, "C5": 0.03, "C9": -0.33, "C12": -0.13, "C14": -0.41}, "work_function_eV": {"clean": 5.0, "with_it": 4.09}, "d_band_centre_of_the_bonded_atoms_when_clean_eV": -0.72, "largest_move_of_a_slab_atom_Å": 0.25, "wavenumbers_cm-1": "79i 44 53 95 112 126 132 191 205 223 248 301 313 424 545 556 589 610 723 845 893 902 928 940 968 1004 1018 1124 1164 1172 1207 1320 1364 1370 1374 1396 1439 1455 2831 2866 2885 2919 2921 2954 2977 2986 2989 3002", "structure_Å": "Al1 0.00 0.00 1.80; C2 0.24 0.06 3.76; H3 -0.47 -0.65 4.20; H4 -0.05 1.05 4.15; C5 1.68 -0.29 4.20; H6 1.98 -1.29 3.84; H7 2.42 0.42 3.80; H8 1.78 -0.29 5.29; C9 1.48 2.93 1.84; H10 0.64 3.58 2.17; H11 1.45 2.00 2.43; C12 2.78 3.60 1.88; H13 3.62 3.07 2.35; C14 2.87 5.04 1.67; H15 2.02 5.62 2.08; H16 3.83 5.50 1.99; Al(s) -1.48 1.51 -0.07; Al(s) 1.89 -0.86 -0.07; Co(s) -0.62 -0.83 -0.18; Co(s) 1.06 1.54 0.04; Al(s) 0.14 3.82 -0.06; Co(s) 2.70 3.83 -0.06; Al(s) 1.77 6.15 -0.08"}}, "run_times": ["a search for a fragment's poses with the learned potential PET-MAD (80 atoms): 1,658 s on 16 vCPUs (AMD EPYC).", "a search for a step's saddles with the learned potential PET-MAD (80 atoms): 897 s on 16 vCPUs (AMD EPYC).", "rev-vdW-DF2 search for a saddle and its ends in our DFT code, with the learned potential PET-MAD choosing the steps, 2 runs (80 atoms): 405 to 561 s each on 16 vCPUs (AMD EPYC).", "rev-vdW-DF2 relaxation of a slab in our DFT code (64 atoms): 17 s on 16 vCPUs (AMD EPYC).", "rev-vdW-DF2 single point on a slab in our DFT code, with a search for lower electronic states, 3 runs (64 to 80 atoms): 11 to 398 s each on 16 vCPUs (AMD EPYC).", "r²SCAN+rVV10 single point on a slab in our DFT code, with a search for lower electronic states, 2 runs (64 to 80 atoms): 66 to 130 s each on 16 vCPUs (AMD EPYC).", "optB88-vdW single point on a slab in our DFT code, with a search for lower electronic states, 2 runs (64 to 80 atoms): 23 to 45 s each on 16 vCPUs (AMD EPYC, Intel Xeon).", "RPBE single point on a slab in our DFT code, with a search for lower electronic states, 2 runs (64 to 80 atoms): 18 to 48 s each on 16 vCPUs (AMD EPYC).", "searches for saddles and their ends with a learned potential, and not DFT (80 atoms): 22 s on one shared H100.", "rev-vdW-DF2 force constants of an adsorbate by finite differences in our DFT code, 3 runs (80 atoms): 390 to 470 s each on 16 vCPUs (AMD EPYC)."]}